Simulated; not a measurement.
{"material": "Pb(111) on LaPO₄(001) (monazite structure)", "family": "metal films on oxides and halides", "design": {"metal": "Pb(111)", "substrate": "LaPO4(001)"}, "interface": "Pb(111) on LaPO₄(001) (monazite structure)", "metal_structure": "fcc", "model": "A clean film on a clean face, at 0 K. It is strained to a common cell with at least six of its atoms to a layer, and never to a smaller one or a multiple of that, even where the two lattices match, so it usually meets the face at many different sites. The work of adhesion is the work to part them, or twice the metal's surface energy if that is less. The contact angle follows from it by the Young–Dupré equation.", "method": "r²SCAN+rVV10 with PAW at 450 eV, in the DFT code. The learned potential PET-MAD searched for the face's reconstruction and the film's placing, and DFT relaxed the lowest that it found, with the ceramic's lower half held and the film's outer layers rigid. There is no dipole correction. Each material's crystal and surface energy, and an insulator's band edges, were calculated once beforehand, and aren't among this design's timed runs.", "check_against_measurements": {"summary": "The work of adhesion was compared with published wetting, mostly read at second hand (Harding 1970, Ogino 1973, Li 1992, Gladkikh 2015, and others). Nearly all is of liquid drops, whose works were divided by 0.78, the median ratio of the liquids' measured tensions to the calculated surface energies. On 46 pairs, changes were 0.73 J/m² off, against 0.84 for predicting none, but changes of substrate alone were no better than predicting none, and Fe, Co and Ni on silica came out about 1 J/m² too low. So the least change is supported only for a change of metal. A single contact angle, fitted to all pairs, does better, at 0.60. Pairs that reacted in the laboratory were left out, though some are allowed here, such as Ti on MgO. The angle was not scored, and the height and the barrier are unchecked. Three pairs that were found later, on Y₂O₃ and BaTiO₃, were missed by 0.4 to 0.6 J/m², and leave those figures nearly as they are. Only 16 of the listed crystals were compared, so the rest are unchecked, as are films of Sb, Bi and compounds.", "properties": {"work of adhesion": {"bar": "missed, with an error in a change of 0.73 J/m² where at most 0.45 was allowed, and 73% of signs right where 80% were needed", "least_change_taken_as_resolved": "0.8 J/m²"}}, "failed": {"a work of adhesion's change between two substrates": "an error in a change of 0.68 J/m², against a bar of 0.45 and 0.60 for predicting no change"}}, "work_of_adhesion_J_per_m2": 0.39, "work_to_part_J_per_m2": 0.39, "work_to_part_before_sides_relax_J_per_m2": 0.42, "work_to_part_by_PET_MAD_J_per_m2": 0.2, "given_back_as_sides_relax_J_per_m2": {"film": 0.01, "ceramic": 0.02}, "contact_angle_degrees": 99, "metal_surface_energy_J_per_m2": 0.47, "ceramic_surface_energy_mean_of_both_faces_J_per_m2": 0.88, "first_layer_above_highest_ceramic_atom_angstrom": 2.5, "first_layer_to_nearest_ceramic_atom": {"Pb–O": {"least_angstrom": 2.64, "mean_angstrom": 3.35, "film_atoms": 13, "film_atoms_near_the_least": 2, "near_means_within_angstrom": 0.35}, "Pb–P": {"least_angstrom": 3.7, "mean_angstrom": 4.3, "film_atoms": 13, "film_atoms_near_the_least": 3, "near_means_within_angstrom": 0.35}, "Pb–La": {"least_angstrom": 3.9, "mean_angstrom": 4.42, "film_atoms": 13, "film_atoms_near_the_least": 4, "near_means_within_angstrom": 0.35}}, "in_the_top_angstrom_of_a_cell_of_the_bare_face": "3 O and 1 P", "area_angstrom2": 137.6, "film_principal_strains": [0.0358, -0.0381], "angle_as_laid_between_film_shortest_in_plane_bond_and_face_shortest_repeat_degrees": 8.8, "k_mesh": [3, 2, 1], "electron_barrier_with_HSE06_edges_eV": 2.94, "ceramic_HSE06_gap_on_its_mesh_eV": 7.56, "barrier_range_over_the_middle_atoms_eV": 0.26, "barrier_definition": "The bulk's HSE06 conduction edge, lined up on the electrostatic potential at the slab's middle atoms, less the slab's r²SCAN+rVV10 Fermi level. The range is the span of those atoms' line-ups. That span is between single sites of a thin, relaxed slab, and isn't the mean's error. In 173 test designs the innermost atoms alone moved the mean by at most about 0.25 eV.", "bulk_HSE06_and_r2SCAN_edges_seconds_on_16_CPUs": 391, "crystals": ["LaPO₄ is indexed in P21/c, with a = 6.492 Å, b = 7.067 Å, c = 8.277 Å, β = 126.6°, as DFT relaxed it. It started from the Crystallography Open Database's entry 9001647, which PET-MAD relaxed first."], "structure_relaxed_by_PET_MAD": {"cell_angstrom": [[6.492, 7.067, 0.0], [-12.985, 7.067, 0.0], [0.0, 0.0, 35.123]], "elements": ["O", "O", "O", "O", "O", "O", "O", "O", "O", "P", "P", "P", "La", "La", "La", "O", "O", "O", "O", "O", "O", "La", "La", "La", "P", "P", "P", "O", "O", "O", "O", "O", "O", "O", "O", "O", "O", "O", "O", "O", "O", "O", "O", "O", "O", "P", "P", "P", "La", "La", "La", "O", "O", "O", "O", "O", "O", "La", "La", "La", "P", "P", "P", "O", "O", "O", "O", "O", "O", "O", "O", "O", "O", "O", "O", "O", "O", "O", "O", "O", "O", "P", "P", "P", "La", "La", "La", "O", "O", "O", "O", "O", "O", "La", "La", "La", "P", "P", "P", "O", "O", "O", "O", "O", "O", "O", "O", "O", "O", "O", "O", "O", "O", "O", "O", "O", "O", "P", "P", "P", "La", "La", "La", "O", "O", "O", "O", "O", "O", "La", "La", "La", "P", "P", "P", "O", "O", "O", "O", "O", "O", "O", "O", "O", "Pb", "Pb", "Pb", "Pb", "Pb", "Pb", "Pb", "Pb", "Pb", "Pb", "Pb", "Pb", "Pb", "Pb", "Pb", "Pb", "Pb", "Pb", "Pb", "Pb", "Pb", "Pb", "Pb", "Pb", "Pb", "Pb", "Pb", "Pb", "Pb", "Pb", "Pb", "Pb", "Pb", "Pb", "Pb", "Pb", "Pb", "Pb", "Pb", "Pb", "Pb", "Pb", "Pb", "Pb", "Pb", "Pb", "Pb", "Pb", "Pb", "Pb", "Pb", "Pb"], "positions_angstrom": [[-2.747, 11.636, 5.5], [3.746, 4.569, 5.5], [-2.747, 4.569, 5.5], [-4.834, 13.046, 6.173], [1.658, 5.979, 6.173], [-4.834, 5.979, 6.173], [-2.872, 8.528, 6.116], [-9.364, 8.528, 6.116], [3.62, 8.528, 6.116], [-3.884, 11.866, 6.497], [2.609, 4.799, 6.497], [-3.884, 4.799, 6.497], [-7.214, 4.774, 6.806], [-7.214, 11.84, 6.806], [-0.722, 4.774, 6.806], [-0.865, 7.161, 6.893], [-7.358, 7.161, 6.893], [5.627, 7.161, 6.893], [-4.889, 10.677, 6.661], [1.604, 3.61, 6.661], [-4.889, 3.61, 6.661], [-5.006, 8.244, 7.192], [-11.499, 8.244, 7.192], [1.486, 8.244, 7.192], [-1.877, 8.285, 7.222], [-8.37, 8.285, 7.222], [-1.877, 1.218, 7.222], [-3.092, 12.118, 7.824], [3.401, 5.051, 7.824], [-3.092, 5.051, 7.824], [-0.953, 9.498, 7.559], [-7.445, 9.498, 7.559], [-0.953, 2.432, 7.559], [-2.699, 7.98, 8.509], [-9.191, 7.98, 8.509], [3.793, 7.98, 8.509], [-5.349, 13.504, 8.881], [1.144, 6.437, 8.881], [-5.349, 6.437, 8.881], [-7.199, 4.799, 9.354], [-7.199, 11.866, 9.354], [-0.707, 4.799, 9.354], [-5.318, 9.185, 9.42], [1.174, 2.118, 9.42], [1.174, 9.185, 9.42], [-6.325, 13.013, 9.961], [0.167, 5.946, 9.961], [-6.325, 5.946, 9.961], [-9.619, 5.952, 10.063], [3.365, 5.952, 10.063], [-3.127, 5.952, 10.063], [-3.387, 10.559, 10.309], [3.105, 3.492, 10.309], [-3.387, 3.492, 10.309], [-7.325, 7.02, 10.408], [5.66, 7.02, 10.408], [-0.832, 7.02, 10.408], [-1.141, 9.469, 10.437], [-7.633, 9.469, 10.437], [-1.141, 2.402, 10.437], [-4.416, 9.465, 10.63], [2.076, 2.398, 10.63], [2.076, 9.465, 10.63], [-5.423, 12.534, 11.097], [1.07, 5.467, 11.097], [-5.423, 5.467, 11.097], [-3.589, 8.242, 11.101], [-10.082, 8.242, 11.101], [2.903, 8.242, 11.101], [-5.395, 9.829, 11.758], [1.098, 2.762, 11.758], [1.098, 9.829, 11.758], [-7.851, 4.312, 12.102], [-7.852, 11.38, 12.102], [-1.359, 4.314, 12.104], [-9.684, 5.878, 12.77], [3.301, 5.878, 12.77], [-3.192, 5.878, 12.771], [-1.349, 8.646, 12.784], [-7.843, 8.646, 12.782], [-1.348, 1.584, 12.783], [-2.337, 11.736, 13.232], [4.155, 4.669, 13.232], [-2.337, 4.67, 13.235], [-5.604, 11.737, 13.396], [0.886, 4.668, 13.397], [-5.606, 4.669, 13.396], [-5.933, 7.123, 13.491], [-12.427, 7.125, 13.495], [0.559, 7.123, 13.494], [-3.353, 10.633, 13.577], [3.139, 3.567, 13.577], [-3.352, 3.567, 13.58], [-3.647, 8.178, 13.782], [-10.141, 8.179, 13.786], [2.845, 8.179, 13.783], [-0.438, 8.207, 13.924], [-6.932, 8.206, 13.921], [-0.44, 1.142, 13.924], [-7.925, 4.98, 14.434], [-7.924, 12.046, 14.433], [-1.432, 4.982, 14.436], [-6.059, 9.366, 14.499], [0.43, 2.3, 14.508], [0.435, 9.366, 14.501], [-1.399, 7.747, 15.032], [-7.892, 7.747, 15.03], [5.086, 7.744, 15.026], [-10.541, 6.158, 15.403], [2.448, 6.158, 15.405], [-4.047, 6.156, 15.407], [-5.812, 11.72, 16.355], [0.689, 4.653, 16.357], [-5.808, 4.648, 16.353], [-3.743, 9.053, 16.068], [-10.235, 9.06, 16.073], [-3.74, 1.98, 16.078], [-4.882, 12.93, 16.682], [1.618, 5.864, 16.684], [-4.881, 5.859, 16.682], [-8.223, 5.896, 16.684], [4.77, 5.901, 16.677], [-1.724, 5.9, 16.688], [-1.908, 10.522, 17.102], [-8.396, 10.523, 17.114], [-1.904, 3.46, 17.102], [-12.378, 6.998, 17.004], [0.612, 6.996, 17.009], [-5.887, 6.991, 17.007], [-6.119, 9.372, 17.06], [0.399, 2.317, 17.079], [0.385, 9.375, 17.069], [-2.895, 9.341, 17.333], [-9.388, 9.342, 17.344], [-2.889, 2.278, 17.339], [-3.89, 12.695, 17.799], [2.61, 5.632, 17.803], [-3.892, 5.622, 17.804], [-1.948, 8.174, 17.696], [-8.439, 8.168, 17.687], [-1.937, 1.112, 17.7], [-3.983, 9.614, 18.386], [-10.463, 9.614, 18.403], [-3.97, 2.556, 18.395], [-3.629, 9.184, 20.925], [1.356, 12.976, 20.854], [-0.184, 9.735, 20.95], [-5.665, 11.877, 20.872], [-7.114, 8.661, 20.926], [-2.156, 12.443, 20.89], [-9.179, 11.343, 20.854], [-4.157, 15.142, 20.867], [-11.172, 14.042, 20.845], [-12.711, 10.759, 20.924], [-7.699, 14.568, 20.874], [-14.664, 13.473, 20.914], [-9.694, 17.307, 20.888], [-2.051, 10.411, 23.724], [-3.593, 7.07, 23.7], [1.411, 10.943, 23.701], [-4.073, 13.086, 23.63], [-5.578, 9.846, 23.701], [-0.581, 13.664, 23.635], [-7.569, 12.546, 23.644], [-9.081, 9.316, 23.652], [-9.593, 15.257, 23.672], [-11.066, 12.029, 23.63], [-6.104, 15.783, 23.648], [-13.092, 14.723, 23.622], [-14.542, 11.461, 23.702], [-0.73, 11.502, 26.763], [-2.228, 8.241, 26.763], [-3.726, 4.979, 26.763], [-2.727, 14.22, 26.763], [-4.225, 10.959, 26.763], [-5.724, 7.697, 26.763], [-6.223, 13.677, 26.763], [-7.721, 10.415, 26.763], [-8.221, 16.395, 26.763], [-9.719, 13.133, 26.763], [-11.217, 9.872, 26.763], [-11.716, 15.851, 26.763], [-13.215, 12.59, 26.763], [-4.059, 8.966, 29.623], [0.935, 12.771, 29.623], [-0.563, 9.509, 29.623], [-6.056, 11.684, 29.623], [-7.555, 8.422, 29.623], [-2.561, 12.227, 29.623], [-9.552, 11.14, 29.623], [-4.558, 14.945, 29.623], [-11.55, 13.858, 29.623], [-13.048, 10.596, 29.623], [-8.054, 14.402, 29.623], [-15.046, 13.314, 29.623], [-10.052, 17.12, 29.623]]}, "structure_relaxed_by_DFT": {"cell_angstrom": [[6.492, 7.067, 0.0], [-12.985, 7.067, 0.0], [0.0, 0.0, 35.123]], "elements": ["O", "O", "O", "O", "O", "O", "O", "O", "O", "P", "P", "P", "La", "La", "La", "O", "O", "O", "O", "O", "O", "La", "La", "La", "P", "P", "P", "O", "O", "O", "O", "O", "O", "O", "O", "O", "O", "O", "O", "O", "O", "O", "O", "O", "O", "P", "P", "P", "La", "La", "La", "O", "O", "O", "O", "O", "O", "La", "La", "La", "P", "P", "P", "O", "O", "O", "O", "O", "O", "O", "O", "O", "O", "O", "O", "O", "O", "O", "O", "O", "O", "P", "P", "P", "La", "La", "La", "O", "O", "O", "O", "O", "O", "La", "La", "La", "P", "P", "P", "O", "O", "O", "O", "O", "O", "O", "O", "O", "O", "O", "O", "O", "O", "O", "O", "O", "O", "P", "P", "P", "La", "La", "La", "O", "O", "O", "O", "O", "O", "La", "La", "La", "P", "P", "P", "O", "O", "O", "O", "O", "O", "O", "O", "O", "Pb", "Pb", "Pb", "Pb", "Pb", "Pb", "Pb", "Pb", "Pb", "Pb", "Pb", "Pb", "Pb", "Pb", "Pb", "Pb", "Pb", "Pb", "Pb", "Pb", "Pb", "Pb", "Pb", "Pb", "Pb", "Pb", "Pb", "Pb", "Pb", "Pb", "Pb", "Pb", "Pb", "Pb", "Pb", "Pb", "Pb", "Pb", "Pb", "Pb", "Pb", "Pb", "Pb", "Pb", "Pb", "Pb", "Pb", "Pb", "Pb", "Pb", "Pb", "Pb"], "positions_angstrom": [[-2.747, 11.636, 5.5], [3.746, 4.569, 5.5], [-2.747, 4.569, 5.5], [-4.834, 13.046, 6.173], [1.658, 5.979, 6.173], [-4.834, 5.979, 6.173], [-2.872, 8.528, 6.116], [-9.364, 8.528, 6.116], [3.62, 8.528, 6.116], [-3.884, 11.866, 6.497], [2.609, 4.799, 6.497], [-3.884, 4.799, 6.497], [-7.214, 4.774, 6.806], [-7.214, 11.84, 6.806], [-0.722, 4.774, 6.806], [-0.865, 7.161, 6.893], [-7.358, 7.161, 6.893], [5.627, 7.161, 6.893], [-4.889, 10.677, 6.661], [1.604, 3.61, 6.661], [-4.889, 3.61, 6.661], [-5.006, 8.244, 7.192], [-11.499, 8.244, 7.192], [1.486, 8.244, 7.192], [-1.877, 8.285, 7.222], [-8.37, 8.285, 7.222], [-1.877, 1.218, 7.222], [-3.092, 12.118, 7.824], [3.401, 5.051, 7.824], [-3.092, 5.051, 7.824], [-0.953, 9.498, 7.559], [-7.445, 9.498, 7.559], [-0.953, 2.432, 7.559], [-2.699, 7.98, 8.509], [-9.191, 7.98, 8.509], [3.793, 7.98, 8.509], [-5.349, 13.504, 8.881], [1.144, 6.437, 8.881], [-5.349, 6.437, 8.881], [-7.199, 4.799, 9.354], [-7.199, 11.866, 9.354], [-0.707, 4.799, 9.354], [-5.318, 9.185, 9.42], [1.174, 2.118, 9.42], [1.174, 9.185, 9.42], [-6.325, 13.013, 9.961], [0.167, 5.946, 9.961], [-6.325, 5.946, 9.961], [-9.619, 5.952, 10.063], [3.365, 5.952, 10.063], [-3.127, 5.952, 10.063], [-3.387, 10.559, 10.309], [3.105, 3.492, 10.309], [-3.387, 3.492, 10.309], [-7.325, 7.02, 10.408], [5.66, 7.02, 10.408], [-0.832, 7.02, 10.408], [-1.141, 9.469, 10.437], [-7.633, 9.469, 10.437], [-1.141, 2.402, 10.437], [-4.416, 9.465, 10.63], [2.076, 2.398, 10.63], [2.076, 9.465, 10.63], [-5.423, 12.534, 11.097], [1.07, 5.467, 11.097], [-5.423, 5.467, 11.097], [-3.589, 8.242, 11.101], [-10.082, 8.242, 11.101], [2.903, 8.242, 11.101], [-5.395, 9.829, 11.758], [1.098, 2.762, 11.758], [1.098, 9.829, 11.758], [-7.846, 4.319, 12.068], [-7.846, 11.385, 12.07], [-1.354, 4.318, 12.069], [-9.668, 5.888, 12.738], [3.317, 5.887, 12.738], [-3.176, 5.886, 12.737], [-1.342, 8.661, 12.744], [-7.837, 8.66, 12.744], [-1.343, 1.596, 12.746], [-2.334, 11.738, 13.203], [4.159, 4.67, 13.205], [-2.334, 4.67, 13.204], [-5.615, 11.731, 13.404], [0.876, 4.662, 13.406], [-5.616, 4.661, 13.405], [-5.933, 7.118, 13.453], [-12.425, 7.119, 13.455], [0.56, 7.118, 13.454], [-3.357, 10.637, 13.524], [3.135, 3.57, 13.528], [-3.357, 3.57, 13.529], [-3.644, 8.177, 13.771], [-10.138, 8.179, 13.778], [2.849, 8.176, 13.774], [-0.442, 8.197, 13.89], [-6.936, 8.197, 13.888], [-0.443, 1.131, 13.892], [-7.924, 4.96, 14.412], [-7.923, 12.025, 14.414], [-1.431, 4.96, 14.412], [-6.07, 9.35, 14.49], [0.424, 2.282, 14.494], [0.424, 9.348, 14.493], [-1.425, 7.706, 14.965], [-7.916, 7.708, 14.966], [5.066, 7.706, 14.965], [-10.544, 6.142, 15.35], [2.444, 6.144, 15.35], [-4.05, 6.142, 15.35], [-5.805, 11.716, 16.333], [0.692, 4.648, 16.331], [-5.804, 4.644, 16.329], [-3.717, 9.078, 16.015], [-10.207, 9.073, 16.03], [-3.719, 2.002, 16.029], [-4.875, 12.932, 16.641], [1.619, 5.866, 16.64], [-4.876, 5.862, 16.637], [-8.222, 5.896, 16.662], [4.769, 5.896, 16.663], [-1.726, 5.894, 16.664], [-1.879, 10.527, 17.084], [-8.372, 10.53, 17.092], [-1.873, 3.461, 17.077], [-12.375, 7.001, 16.948], [0.61, 7.0, 16.948], [-5.884, 6.997, 16.945], [-6.083, 9.376, 17.086], [0.431, 2.315, 17.107], [0.417, 9.376, 17.1], [-2.871, 9.346, 17.287], [-9.364, 9.346, 17.306], [-2.864, 2.282, 17.292], [-3.878, 12.71, 17.756], [2.615, 5.648, 17.757], [-3.883, 5.638, 17.756], [-1.934, 8.171, 17.64], [-8.415, 8.173, 17.644], [-1.922, 1.108, 17.644], [-3.964, 9.609, 18.334], [-10.442, 9.609, 18.361], [-3.944, 2.554, 18.351], [-3.727, 9.122, 20.913], [1.283, 12.948, 20.818], [-0.257, 9.663, 20.929], [-5.76, 11.824, 20.811], [-7.241, 8.571, 20.89], [-2.242, 12.378, 20.88], [-9.222, 11.31, 20.838], [-4.267, 15.055, 20.878], [-11.23, 14.014, 20.847], [-12.786, 10.74, 20.856], [-7.754, 14.552, 20.837], [-14.736, 13.468, 20.86], [-9.731, 17.3, 20.864], [-2.154, 10.37, 23.7], [-3.726, 7.024, 23.716], [1.333, 10.896, 23.679], [-4.205, 13.03, 23.636], [-5.695, 9.79, 23.675], [-0.673, 13.613, 23.592], [-7.65, 12.521, 23.587], [-9.182, 9.261, 23.665], [-9.684, 15.234, 23.712], [-11.139, 11.995, 23.626], [-6.211, 15.746, 23.62], [-13.18, 14.68, 23.581], [-14.603, 11.459, 23.632], [-0.646, 11.547, 26.568], [-2.144, 8.285, 26.568], [-3.642, 5.024, 26.568], [-2.643, 14.265, 26.568], [-4.142, 11.003, 26.568], [-5.64, 7.742, 26.568], [-6.139, 13.721, 26.568], [-7.637, 10.46, 26.568], [-8.137, 16.439, 26.568], [-9.635, 13.178, 26.568], [-11.133, 9.916, 26.568], [-11.633, 15.896, 26.568], [-13.131, 12.634, 26.568], [-3.975, 9.01, 29.428], [1.019, 12.815, 29.428], [-0.479, 9.554, 29.428], [-5.973, 11.728, 29.428], [-7.471, 8.466, 29.428], [-2.477, 12.272, 29.428], [-9.469, 11.184, 29.428], [-4.474, 14.99, 29.428], [-11.466, 13.902, 29.428], [-12.964, 10.641, 29.428], [-7.97, 14.446, 29.428], [-14.962, 13.359, 29.428], [-9.968, 17.164, 29.428]]}, "run_times": ["search of a film's placings with PET-MAD (196 atoms): 181 s on 16 vCPUs (AMD EPYC).", "r²SCAN+rVV10 relaxation of a slab, 5 runs (52 to 196 atoms): 63 to 580 s each on 16 vCPUs (AMD EPYC).", "r²SCAN+rVV10 levels of a slab (196 atoms): 152 s on 16 vCPUs (AMD EPYC)."]}